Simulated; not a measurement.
{"formula": "Zn2Ga2Sn", "space_group": "I4/mmm", "property": "orbital make-up of the electronic states", "method": {"name": "r²SCAN, with Löwdin's projections of the states", "program": "our DFT code", "known_error": "In our tests on 61 crystals, our DFT code and VASP agreed within 0.05 eV on a centre and 1 point on a share nine times in ten, but another choice of orbitals often changes a share by 10 to 60% of itself, and typically moves a centre by 0.1 eV, or by 0.3 for an early metal's d and 0.7 for a metal's p."}, "notes": ["Our DFT code projects the states on free atoms' orbitals, made orthogonal by Löwdin's method, and our own script averages over energy, so counts and shares are approximate.", "A shell's centre is the mean energy of the middle 80% of its filled states, over all its element's atoms, and its marks are the means around their 10% and 90% points. Its count includes its share of the bonds, so a formally empty shell has one too.", "In our tests against measurement (in arXiv:1505.05245 and arXiv:2007.11150), r²SCAN put the d states of Zn and Cd 1.6 to 3.2 eV too high.", "Energies are from the Fermi level, and states are counted down to −17 eV. A shell may have gaps between its marks, so its centre is a mean and needn't be a level. Weight in a distant band can pull a mark far out, and the centre too.", "Densities of states are of both spins, and are converged to about 5%, except beside narrow peaks and in dips. Those at the Fermi level are averaged over about 0.1 eV, so beside a steep edge they take in its tail.", "The rest of the states lies in shells that aren't named, such as most elements' outer s, or in no orbital, as between the atoms. Most metals' empty p shells aren't projected on, so their neighbours' counts and shares take in part of that weight.", "These states are calculated without spin–orbit coupling, which would split Sn 5p.", "The remaining notes are on the crystal's structure and ground state.", "r²SCAN puts grey tin, the reference for Sn, about 0.1 eV per atom too far below white tin, the metal (against the real difference in Mehl et al., arXiv:2010.07168). So a metal's formation energy can be about 0.1 eV too high for each Sn atom, as our fit to measured intermetallics also finds, with a wide scatter. That changes its energy above the hull only where elemental Sn is a competing phase."], "values": {"filled_shells": {"Zn 3d": {"electrons_per_atom": 9.9, "centre_eV": -7.83, "lower_mark_eV": -8.3, "upper_mark_eV": -7.4}, "Ga 4s": {"electrons_per_atom": 1.4, "centre_eV": -6.02, "lower_mark_eV": -10.1, "upper_mark_eV": -1.5}, "Ga 4p": {"electrons_per_atom": 2.4, "centre_eV": -4.07, "lower_mark_eV": -9.0, "upper_mark_eV": -0.8}, "Sn 5s": {"electrons_per_atom": 1.8, "centre_eV": -6.56, "lower_mark_eV": -9.5, "upper_mark_eV": -2.2}, "Sn 5p": {"electrons_per_atom": 2.6, "centre_eV": -3.15, "lower_mark_eV": -7.8, "upper_mark_eV": -0.6}}, "states_at_the_fermi_level_per_eV_per_atom": 0.36, "mean_states_per_eV_per_atom_in_ranges_from_the_fermi_level": {"−1.5 to 0 eV": 0.35, "−0.3 to 0 eV": 0.33, "0 to 0.3 eV": 0.37, "0 to 1.5 eV": 0.36}, "shares_at_the_fermi_level_percent": {"Ga 4p": 35, "Sn 5p": 29, "Ga 4s": 12, "Sn 5s": 5, "Zn 3d": 1, "the rest": 18}, "states_at_the_fermi_level_per_eV_per_atom_of_its_element": {"Zn 3d": 0.013, "Ga 4s": 0.1, "Ga 4p": 0.32, "Sn 5s": 0.089, "Sn 5p": 0.52}}, "structure": {"cell": {"a": 4.008, "c": 11.667}, "sites": [["Zn", "4e", 0, 0, 0.3953], ["Ga", "4d", 0, 0.5, 0.25], ["Sn", "2a", 0, 0, 0]], "relaxed_in": "r²SCAN", "starting_structure": "a calculated one from the Alexandria database"}, "ground_state": {"method": "r²SCAN", "program": "our DFT code", "energy_above_hull_meV_per_atom": 117, "magnetic_order": "none"}, "notes_on_the_results": {"notes": ["Within 1.5 eV of the Fermi level the density of states, per eV and atom and averaged over about 0.1 eV, is highest (0.43) at −1.20 eV. Within 1.5 eV of the Fermi level it is lowest (0.29) at −0.40 eV."]}, "run_times": {"this_property": ["Our DFT code, r²SCAN single point with density of states (5 atoms, 9×9×9 k-mesh, 17×17×17 k-mesh for the density of states): 26 s on 4 vCPUs (AMD EPYC)."]}}